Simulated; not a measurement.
{"formula": "Sr2NiO3Cl", "space_group": "P4/nmm", "property": "magnetic moments under pressure", "method": {"name": "r²SCAN+U (U = 2.4 eV on Ni), from cells of slightly less and more volume with the shape and atoms relaxed, at 0 K", "program": "dft", "known_error": "In our tests of r²SCAN on three strongly magnetic metals, the net moment's fall with pressure was within 12% of the measured one in two of them, but three times too small in YFe₂, and in 29 crystals whose d ln m/d ln V was 1 or more, another meta-GGA found no magnetic order in half, and typically differed by a factor of two in the rest."}, "notes": ["The remaining notes are on the crystal's structure and ground state.", "r²SCAN+U can choose the wrong magnetic order, or give one to a crystal that really has none."], "caution": "The crystal's structure or ground state is in some doubt; see the notes after the results.", "structure": {"origin_choice": 2, "cell": {"a": 3.857, "c": 14.491}, "sites": [["Sr", "2c", 0.25, 0.25, 0.0949], ["Sr", "2c", 0.25, 0.25, 0.339], ["Ni", "2c", 0.25, 0.25, 0.7936], ["O", "2c", 0.25, 0.25, 0.9257], ["O", "4f", 0.75, 0.25, 0.2254], ["Cl", "2c", 0.25, 0.25, 0.5789]], "relaxed_in": "r²SCAN+U (U = 2.4 eV on Ni)", "starting_structure": "a calculated one from the Materials Project"}, "values": {"log_moment_slope_with_log_volume": 0.62, "hydrostatic_bulk_modulus_GPa": 57.0}, "ground_state": {"method": "r²SCAN+U", "program": "dft", "energy_above_hull_meV_per_atom": 17, "magnetic_order": "ferromagnetic", "kind_of_order_is_decided_in_this_method": false}, "notes_on_the_results": {"notes": ["With 2% less and more volume (steps of 0.02 in ln V), and the shape and atoms relaxed, in the same magnetic order, the pressure changes by +1.36 and −0.93 GPa, which is a bulk modulus of 57.0 GPa. Each 1% of volume changes a by 0.13% and c by 0.74%.", "The integral of the spin density's size, which is 0.24 μB per atom, changes by −1.30% when squeezed and by +1.18% when stretched, so d ln m/d ln V is 0.62. The net moment doesn't change.", "The remaining notes are on the crystal's structure and ground state.", "The magnetic order is undecided, since the lowest states are too close to rank with confidence.", "The Ni ions lie on a symmetry axis and, by a rough count from the net moment, may have their d level partly filled, and no run started from a Jahn–Teller distortion that alternates from ion to ion. So r²SCAN+U could have missed a gap that needs such a distortion, or an order of the orbitals or charges.", "The crystal comes out as a metal with its U, which suits insulators: a U favours moments, and an order of charges or orbitals that would open a gap can be missed."]}, "run_times": {"this_property": ["r²SCAN+U relaxation in a fixed cell, 7 runs (14 atoms, 400 k-points, spin-polarised): from 36 s (4 steps) to 53 s (5 steps) on 16 vCPUs (AMD EPYC), summing to 5.2 min."]}}